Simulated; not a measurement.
{"formula": "Na3B3O4(OH)4", "space_group": "Cc", "property": "electronic permittivity and Born charges", "method": {"name": "HSE06 perturbation theory, with the ions held, on the structure from r²SCAN", "program": "dft", "known_error": "In our tests of HSE06 on 19 crystals without moments, the electronic permittivity was typically 2% from the measured one, and at worst 35% too low, but no tested crystal was molecular or hydrogen-bonded."}, "notes": ["The indices and the reflectance, at normal incidence, hold well below the gap and above the vibrations, and the polarisability is by Clausius and Mossotti's relation. A single permittivity is a mean over directions, and the single index and the reflectance follow from the mean electronic permittivity. The principal indices are listed lowest first, and the birefringence is their spread.", "Tensors have x along a and y in the plane of a and b, and a Born tensor is that of the atom at its site's listed position, with a row for each direction of the field. An element's sites are numbered in the structure's order.", "The structure's stability wasn't tested in HSE06.", "The remaining notes are on the crystal's structure and ground state.", "The gap in r²SCAN is typically 20 to 30% too narrow, by our tests."], "structure": {"cell": {"a": 12.804, "b": 7.696, "c": 6.932, "beta": 98.44}, "sites": [["Na", "4a", 0, 0.0122, 0], ["Na", "4a", 0.09, 0.4079, 0.4232], ["Na", "4a", 0.3447, 0.0905, 0.5342], ["H", "4a", 0.0459, 0.2728, 0.8571], ["H", "4a", 0.1473, 0.0405, 0.3159], ["H", "4a", 0.206, 0.2256, 0.8372], ["H", "4a", 0.3812, 0.2492, 0.8915], ["B", "4a", 0.1977, 0.2181, 0.1355], ["B", "4a", 0.2868, 0.4874, 0.6909], ["B", "4a", 0.3973, 0.2387, 0.1906], ["O", "4a", 0.1187, 0.1465, 0.2502], ["O", "4a", 0.1616, 0.1682, 0.9273], ["O", "4a", 0.1956, 0.4109, 0.1528], ["O", "4a", 0.2811, 0.3139, 0.7], ["O", "4a", 0.3003, 0.1469, 0.2062], ["O", "4a", 0.3846, 0.4294, 0.2186], ["O", "4a", 0.4352, 0.2119, 1.0004], ["O", "4a", 0.4769, 0.1684, 0.3455]], "relaxed_in": "r²SCAN", "starting_structure": "a measured one from the Crystallography Open Database"}, "values": {"electronic_permittivity": 2.25, "refractive_index": 1.5, "principal_refractive_indices": [1.475, 1.513, 1.513], "birefringence": 0.038, "reflectance_below_the_gap": 0.04, "electronic_polarisability_Å3_per_formula_unit": 11.9, "electronic_permittivity_tensor": [[2.27, 0, 0.04], [0, 2.29, 0], [0.04, 0, 2.19]], "born_charges_e": [{"site": "Na1", "mean": 1.08, "tensor": [[1.19, 0.09, 0], [0.08, 1.01, -0.04], [-0.02, -0.05, 1.04]]}, {"site": "Na2", "mean": 1.1, "tensor": [[1.19, 0, -0.03], [0.03, 1.08, 0.04], [0.01, 0.01, 1.04]]}, {"site": "Na3", "mean": 1.08, "tensor": [[0.95, 0.02, -0.04], [-0.01, 1.2, -0.05], [-0.04, -0.03, 1.09]]}, {"site": "H1", "mean": 0.62, "tensor": [[1.11, -0.34, 0.27], [-0.21, 0.39, -0.11], [0.31, -0.17, 0.37]]}, {"site": "H2", "mean": 0.58, "tensor": [[0.31, 0, 0.01], [-0.03, 0.95, -0.38], [0.02, -0.37, 0.49]]}, {"site": "H3", "mean": 0.71, "tensor": [[0.78, 0.33, -0.48], [0.44, 0.63, -0.41], [-0.48, -0.33, 0.73]]}, {"site": "H4", "mean": 0.58, "tensor": [[0.5, -0.1, 0.31], [-0.16, 0.44, -0.27], [0.36, -0.21, 0.81]]}, {"site": "B1", "mean": 2.22, "tensor": [[2.14, 0.25, 0.15], [0.3, 2.17, -0.02], [0.02, 0.1, 2.34]]}, {"site": "B2", "mean": 1.87, "tensor": [[2.08, 0.1, 0.27], [0.01, 2.84, -0.14], [0.26, -0.43, 0.71]]}, {"site": "B3", "mean": 2.19, "tensor": [[2.32, -0.25, 0.12], [-0.06, 2.05, -0.04], [0.02, 0.03, 2.19]]}, {"site": "O1", "mean": -1.36, "tensor": [[-1.37, -0.32, 0.3], [-0.35, -1.4, 0.38], [0.29, 0.29, -1.31]]}, {"site": "O2", "mean": -1.62, "tensor": [[-1.51, -0.05, -0.08], [-0.2, -1.43, -0.08], [0.01, -0.13, -1.91]]}, {"site": "O3", "mean": -1.53, "tensor": [[-1.47, -0.41, -0.14], [-0.46, -2.14, -0.2], [-0.21, -0.34, -0.97]]}, {"site": "O4", "mean": -1.69, "tensor": [[-1.31, -0.18, 0.06], [-0.15, -2.3, 0.31], [0.02, 0.42, -1.45]]}, {"site": "O5", "mean": -1.56, "tensor": [[-2.18, -0.08, -0.19], [-0.18, -1.32, 0.12], [-0.16, 0.07, -1.17]]}, {"site": "O6", "mean": -1.52, "tensor": [[-1.7, 0.55, -0.14], [0.53, -1.95, -0.03], [-0.03, -0.16, -0.92]]}, {"site": "O7", "mean": -1.37, "tensor": [[-1.25, 0.1, 0.13], [0.13, -1.09, 0.02], [0.12, 0, -1.78]]}, {"site": "O8", "mean": -1.4, "tensor": [[-1.76, 0.09, -0.51], [0.11, -1.11, 0.14], [-0.5, 0.07, -1.32]]}]}, "ground_state": {"method": "r²SCAN", "program": "dft", "energy_above_hull_meV_per_atom": 1, "magnetic_order": "none"}, "run_times": {"this_property": ["HSE06 single point (36 atoms, 9 k-points): 22 s on 16 vCPUs (Intel Xeon).", "HSE06 DFPT permittivity and Born charges with their ground state (36 atoms, 9 k-points, further k-points of its own for the field's response): 2.3 min on 16 vCPUs (Intel Xeon).", "Together these used 42 vCPU-minutes."]}}